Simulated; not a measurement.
{"formula": "Ca2AgNpO6", "space_group": "C2/m", "property": "altermagnetism and spin splitting", "method": {"name": "r²SCAN", "program": "dft", "known_error": "Its classing of a given order agreed with a second analysis for all 137 antiferromagnets in our tests, so it is as sure as the calculated order and structure."}, "notes": ["These values belong to the calculated collinear order, which may well not be the real one, and another order would have others.", "In the calculated order, spins are opposed in half of the Ag–Np pairs at 3.96 Å and in all at 4.64 Å. The real crystal's pattern can be another.", "The values leave out spin–orbit coupling.", "The remaining notes are on the crystal's structure and ground state.", "A partly filled 5f shell has several states in r²SCAN, and a calculation can end in one that is up to 0.1 eV per atom above the lowest, with another gap and another ranking of the magnetic orders.", "The moments on neptunium are the spins alone, without the orbital moment, which opposes the spin and is usually as large or larger. The real moments on neptunium, and their order, may be quite different, or they may vanish.", "r²SCAN puts the filled 5f levels of neptunium too high and the empty ones too low, so the real gap may be much wider than r²SCAN's, as it was by 1.5 to 2 eV in our tests of three dioxides.", "r²SCAN can choose the wrong magnetic order, or give one to a crystal that really has none."], "structure": {"cell": {"a": 10.747, "b": 5.675, "c": 5.515, "beta": 120.28}, "sites": [["Ag", "2a", 0, 0, 0], ["Ca", "4i", 0.2509, 0, 0.802], ["Np", "2d", 0, 0.5, 0.5], ["O", "4i", 0.3094, 0, 0.4581], ["O", "8j", 0.0854, 0.2502, 0.833]], "relaxed_in": "r²SCAN", "starting_structure": "a calculated one from the Alexandria database"}, "values": {"is_altermagnet": false, "largest_spin_moment_within_a_sphere_μB": 0.95}, "ground_state": {"method": "r²SCAN", "program": "dft", "energy_above_hull_meV_per_atom": 58, "magnetic_order": "antiferromagnetic"}, "notes_on_the_results": {"notes": ["It isn't an altermagnet, since a translation takes one spin's atoms to the other's, which makes the two spins' bands the same at every k-point. None of the orders that were searched is one."]}}